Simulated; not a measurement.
{"formula": "C14H12N4O3", "space_group": "P-1", "property": "orbital make-up of the electronic states", "method": {"name": "r²SCAN+rVV10, with Löwdin's projections of the states", "program": "our DFT code", "known_error": "In our tests on 61 crystals, our DFT code and VASP agreed within 0.05 eV on a centre and 1 point on a share nine times in ten, but another choice of orbitals often changes a share by 10 to 60% of itself, and typically moves a centre by 0.1 eV, or by 0.3 for an early metal's d and 0.7 for a metal's p."}, "notes": ["Our DFT code projects the states on free atoms' orbitals, made orthogonal by Löwdin's method, and our own script averages over energy, so counts and shares are approximate.", "A shell's centre is the mean energy of the middle 80% of its filled states, over all its element's atoms, and its marks are the means around their 10% and 90% points. Its count includes its share of the bonds, so a formally empty shell has one too.", "What a shell has below the lowest energy that is counted, as in the 2s bands of N, O and F, is left out, so its count can be short.", "Energies are from the valence-band top, and states are counted down to −12 eV. A shell may have gaps between its marks, so its centre is a mean and needn't be a level. Weight in a distant band can pull a mark far out, and the centre too.", "The shares of the highest filled and the lowest empty state are means over any states that are degenerate with them. Those within 0.3 eV can differ, since a flatter band nearby can outweigh that state.", "The rest of the states lies in shells that aren't named, such as most elements' outer s, or in no orbital, as between the atoms.", "The remaining notes are on the crystal's structure and ground state.", "In a crystal of molecules, the gap in r²SCAN+rVV10 was typically 35 to 45% narrower than by G₀W₀ in our tests."], "values": {"filled_shells": {"C 2p": {"electrons_per_atom": 2.6, "centre_eV": -5.14, "lower_mark_eV": -9.2, "upper_mark_eV": -1.1}, "H 1s": {"electrons_per_atom": 0.7, "centre_eV": -5.68, "lower_mark_eV": -9.5, "upper_mark_eV": -2.9}, "O 2p": {"electrons_per_atom": 4.4, "centre_eV": -3.8, "lower_mark_eV": -7.5, "upper_mark_eV": -1.2}, "N 2p": {"electrons_per_atom": 3.2, "centre_eV": -4.67, "lower_mark_eV": -9.8, "upper_mark_eV": -1.0}}, "shares_within_0.3_eV_of_the_valence_band_top_percent": {"C 2p": 68, "N 2p": 28, "O 2p": 2, "the rest": 1}, "shares_within_0.3_eV_of_the_conduction_band_bottom_percent": {"C 2p": 63, "N 2p": 30, "O 2p": 2, "H 1s": 1, "the rest": 5}, "shares_of_the_highest_filled_state_percent": {"C 2p": 53, "N 2p": 41, "O 2p": 4, "H 1s": 1, "the rest": 1}, "shares_of_the_lowest_empty_state_percent": {"C 2p": 63, "N 2p": 29, "O 2p": 2, "H 1s": 1, "the rest": 5}}, "structure": {"cell": {"a": 6.722, "b": 7.349, "c": 12.387, "alpha": 86.88, "beta": 89.97, "gamma": 79.05}, "sites": [["C", "2i", 0.0034, 0.4584, 0.2607], ["C", "2i", 0.0832, 0.4468, 0.3649], ["C", "2i", 0.1054, 0.5246, 0.1742], ["C", "2i", 0.0984, 0.883, 0.886], ["C", "2i", 0.1942, 0.0587, 0.729], ["C", "2i", 0.2457, 0.9506, 0.6288], ["C", "2i", 0.2663, 0.9759, 0.4402], ["C", "2i", 0.2673, 0.5012, 0.3824], ["C", "2i", 0.2881, 0.5818, 0.1926], ["C", "2i", 0.3203, 0.744, 0.0114], ["C", "2i", 0.3465, 0.273, 0.9742], ["C", "2i", 0.3702, 0.5692, 0.2967], ["C", "2i", 0.4557, 0.9002, 0.8569], ["C", "2i", 0.4857, 0.7938, 0.9572], ["H", "2i", 0.0031, 0.3929, 0.4316], ["H", "2i", 0.0543, 0.0768, 0.1475], ["H", "2i", 0.0445, 0.5305, 0.0932], ["H", "2i", 0.032, 0.1166, 0.7286], ["H", "2i", 0.1401, 0.5829, 0.7533], ["H", "2i", 0.1604, 0.8829, 0.4299], ["H", "2i", 0.1896, 0.2617, 0.9853], ["H", "2i", 0.2496, 0.0863, 0.3771], ["H", "2i", 0.2741, 0.1747, 0.7285], ["H", "2i", 0.3312, 0.4919, 0.4633], ["H", "2i", 0.4196, 0.8946, 0.4418], ["H", "2i", 0.5142, 0.6104, 0.3092], ["O", "2i", 0.2255, 0.0664, 0.5409], ["O", "2i", 0.294, 0.7841, 0.6278], ["O", "2i", 0.4181, 0.0418, 0.1999], ["N", "2i", 0.1251, 0.7848, 0.9773], ["N", "2i", 0.2468, 0.9427, 0.8269], ["N", "2i", 0.3935, 0.6518, 0.1058], ["N", "2i", 0.4021, 0.3573, 0.8855]], "relaxed_in": "r²SCAN+rVV10", "starting_structure": "a measured one from the Crystallography Open Database"}, "ground_state": {"method": "r²SCAN+rVV10", "program": "our DFT code", "energy_above_hull_meV_per_atom": 244, "magnetic_order": "none"}, "notes_on_the_results": {"notes": ["The remaining notes are on the crystal's structure and ground state.", "Its volume ends 7% smaller than in the measured structure from which it began. The calculation leaves out thermal and zero-point expansion."]}, "run_times": {"this_property": ["Our DFT code, r²SCAN+rVV10 single point with density of states (66 atoms, 48 k-points, 360-point k-mesh for the density of states): 2.9 min on 16 vCPUs (Intel Xeon)."]}}